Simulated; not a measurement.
{"formula": "InTaO4", "space_group": "P2/c", "property": "the elastic constants, and the bulk, shear and Young's moduli", "method": {"name": "small strains, starting from the crystal as relaxed in revPBE+D3", "program": "our DFT code", "run_in": "revPBE+D3", "as_run": ["Our DFT code strained the relaxed crystal, in revPBE+D3."], "in_general": "The cell is strained slightly along each independent direction, its atoms are relaxed, and the elastic constants are read from the stresses, in the ground state's own method and magnetic order. The moduli are Hill's means for a dense polycrystal at 0 K. They say how a perfect crystal gives at first, and nothing of when it yields or breaks. Our DFT code, VASP or ABINIT gives the forces and stresses, and our own scripts fit the constants to them. Outside our DFT code they also relax the atoms, and they correct VASP's stress for its cutoff."}, "notes": ["Our DFT code strained the relaxed crystal, in revPBE+D3."], "structure": {"cell": {"a": 4.859, "b": 5.843, "c": 5.195, "beta": 91.33}, "sites": [["In", "2e", 0, 0.1776, 0.25], ["Ta", "2f", 0.5, 0.6726, 0.25], ["O", "4g", 0.2421, 0.1197, 0.5992], ["O", "4g", 0.2844, 0.398, 0.0624]], "relaxed_in": "revPBE+D3", "starting_structure": "a measured one from the Crystallography Open Database"}, "values": {"bulk_modulus_in_GPa": 171, "shear_modulus_in_GPa": 69, "Young's_modulus_in_GPa": 182}, "notes_on_the_results": {"notes": ["Elastic constants in GPa (atoms relaxed under strains of about 1%, x along a and y in the plane of a and b): C₁₁ = 245, C₁₂ = 141, C₁₃ = 139, C₂₂ = 239, C₂₃ = 106, C₃₃ = 284, C₄₄ = 73.4, C₅₅ = 87.2, C₆₆ = 67.1, C₁₅ = 4.1, C₂₅ = −6.7, C₃₅ = 18.2, C₄₆ = −9.5.", "A polycrystal, by Hill's mean: bulk modulus 171 GPa, shear modulus 68.9 GPa, Young's modulus 182 GPa, Poisson's ratio 0.32."]}, "run_times": {"this_calculation": ["Our DFT code, revPBE+D3 relaxation in a fixed cell for the elastic constants, 5 runs (12 atoms, 120 k-points): from 14 s (3 steps) to 82 s (8 steps) on 4 vCPUs, summing to 3.3 min.", "Our DFT code, revPBE+D3 relaxation in a fixed cell for the elastic constants, 4 runs (12 atoms, 120 k-points): from 9 s (6 steps) to 27 s (7 steps) on 16 vCPUs, summing to 80 s.", "Together these used 35 vCPU-minutes."]}}